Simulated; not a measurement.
{"material": "amorphous SiO₂/largely crystalline HfO₂ with an oxide layer of 75% Ge and 25% Zr", "family": "dipole layers between amorphous silica and largely crystalline hafnia", "design": {"dopant": "Zr", "codopant": "Ge", "share": 75}, "added_cations_1e14_per_cm2": {"Ge": 5.44, "Zr": 1.81}, "method": "Learned potentials made this structure. NEP89 quenched the two films, and PET-MAD relaxed them, and then, with every mass set to 25 u, melted the middle of the stack at 5000 K, held it at 3200 K for 4.5 ps, cooled it to 1400 K in 9 ps and then to 100 K, and relaxed it. r²SCAN at 500 eV (PAW, Γ point, dipole correction) then relaxed it for up to 12 steps, towards 0.12 eV/Å. Atoms tagged 0 stayed where the potentials put them, and those tagged 2 moved as one body. The undoped stacks' and crystalline oxides' values were calculated beforehand in the DFT code, with the same PAW files. A threshold shift is the vacuum step of a blank, which is the same stack with a layer of HfO₂, less this stack's.", "check_against_measurements": "This method missed its check: for six elements, differences between mean shifts were 0.32 V off, where 0.25 was allowed and predicting no change gives 0.44. That supports a large change's direction, and not its size. The other quantities are unchecked. No measured shift was compared for Ge. No measured shift was compared for Zr.", "limits": "There is no silicon channel, gate metal or fixed charge, and the layer was put at the interface by hand. The potentials have no explicit long-range electrostatics. PET-MAD's energies favour large dipoles more than r²SCAN's do, so it probably exaggerates differences between layers. The slab's free faces can set its gap. The melt's height is fixed by an assumed volume for each oxide, which the added thickness mostly repeats.", "note": "This is one small glass. Its step scatters from glass to glass by 0.6 to 1.2 V, depending on the layer, so only the mean of many is a prediction. A state's shares are as the DFT code divides it among the atoms, and another division would give other shares.", "zero_of_the_shifts": "The blank only adds HfO₂ to HfO₂, which should shift nothing, yet its vacuum step lies 0.26 ± 0.05 V from that of the stack with no layer, for an unknown cause. So the zero of these shifts is unsure by about that much, and those from the blank were mostly more negative than the measured ones. This layer's mean shift is negative from the blank and positive from the stack with no layer, so the calculation doesn't show which way it moves a threshold.", "threshold_shift_of_all_cells_V": {"mean": -0.076, "standard_error": 0.07, "cells": 124, "mean_from_the_stack_with_no_layer": 0.179}, "r2SCAN": {"vacuum_step_hafnia_less_silica_eV": -1.433, "slab_gap_eV": 3.741, "highest_filled_state_shares": {"Si": 0.02, "O": 0.97, "Hf": 0.01, "Ge": 0.01, "Zr": 0.0}, "lowest_empty_state_shares": {"Si": 0.02, "O": 0.49, "Hf": 0.06, "Ge": 0.14, "Zr": 0.29}, "threshold_shift_V": 0.015, "largest_force_left_eV_per_angstrom": 0.081, "dopants": {"Ge": {"effective_coordination_number": 4.12, "oxygen_bond_angstrom": 1.773, "share_of_its_oxygens_on_Si": 0.17, "share_of_its_oxygens_on_Hf": 0.7}, "Zr": {"effective_coordination_number": 4.23, "oxygen_bond_angstrom": 2.007, "share_of_its_oxygens_on_Si": 0.25, "share_of_its_oxygens_on_Hf": 0.5}}, "Si_O_Si_bridges": 44, "oxygens_on_one_Si": 8, "O_O_bonds": 0}, "structure_from_the_learned_potentials": {"cell_angstrom": [10.5, 10.5, 29.0], "elements": "Si O O Si Si Si Si O O Si Si O Si O O O O O O Si O O Si O O O O Si O Si O Si O O O O O O Si O O O Si O Si O Si Si O Si O Si Si O O Si O O O O O O O Si O Si O O O O O O O O O Hf Hf Hf O O O Hf O Hf O Hf O Hf Hf Hf O O O Hf O O Hf Hf O O Hf Hf O O O Hf O O Hf O O Hf O O O O O Hf Hf O O Hf O O Hf O O Hf Hf O O O O O O O O O O O Hf O O O O O O Ge O O O Zr Ge O Ge O Ge O O O Ge O Ge Zr O O O O", "tags": "000110000011010101110110011001011111011101001111100011011110010010101010121212222212222122112112112121211122111211212122112212222111211211211122111111111111111111111111", "positions_angstrom": [[0.76, 0.581, 5.8], [4.452, 4.374, 7.966], [8.65, 3.185, 6.689], [4.67, 4.715, 12.985], [9.882, 4.929, 10.343], [4.683, 7.5, 6.499], [5.706, 1.906, 5.892], [0.191, 9.733, 6.507], [2.17, 0.05, 5.148], [8.631, 1.666, 6.1], [6.252, 7.608, 10.567], [4.649, 7.418, 10.31], [9.533, 9.768, 7.649], [1.014, 4.728, 13.535], [4.379, 6.017, 5.887], [0.804, 4.449, 11.021], [1.183, 1.844, 6.725], [0.278, 0.717, 11.548], [8.576, 4.46, 11.171], [7.267, 1.894, 14.193], [5.341, 3.475, 5.628], [5.993, 10.272, 8.979], [7.559, 4.05, 12.362], [3.704, 10.429, 7.403], [3.813, 7.754, 7.855], [5.931, 1.381, 10.981], [10.124, 6.536, 10.102], [9.352, 4.511, 7.293], [2.787, 3.875, 5.989], [1.684, 5.232, 12.162], [4.206, 8.718, 5.509], [6.803, 6.478, 13.452], [10.278, 10.013, 9.065], [7.338, 7.504, 14.539], [7.766, 5.164, 13.511], [8.318, 0.22, 10.56], [7.197, 1.58, 5.35], [6.428, 9.124, 11.139], [3.336, 4.158, 9.126], [6.806, 6.806, 11.844], [8.646, 0.603, 7.342], [3.995, 3.33, 10.36], [1.56, 3.396, 6.937], [2.054, 3.38, 8.482], [3.36, 7.238, 9.341], [3.29, 5.052, 12.191], [0.707, 7.56, 10.745], [4.352, 1.837, 10.919], [1.982, 8.01, 9.804], [7.62, 7.162, 7.648], [9.89, 1.242, 5.107], [4.726, 0.668, 8.433], [6.709, 0.036, 10.425], [4.233, 3.598, 14.085], [8.622, 8.436, 7.645], [9.885, 10.252, 10.621], [7.067, 7.103, 9.219], [3.754, 0.969, 9.683], [5.905, 4.09, 12.071], [9.582, 4.357, 8.889], [0.354, 4.46, 6.658], [10.343, 8.811, 11.315], [4.675, 0.869, 5.173], [4.265, 4.461, 6.342], [8.248, 0.879, 14.928], [3.661, 10.243, 5.777], [2.898, 5.678, 9.474], [8.454, 5.859, 7.064], [1.384, 6.832, 12.033], [5.608, 1.663, 7.51], [7.916, 2.548, 12.841], [6.298, 7.531, 6.761], [2.187, 3.159, 18.182], [6.568, 1.619, 23.891], [4.511, 8.72, 20.165], [5.13, 1.618, 22.365], [8.122, 3.501, 16.615], [10.386, 5.113, 22.361], [6.242, 10.367, 22.078], [9.013, 5.112, 23.829], [3.717, 6.873, 21.886], [10.38, 1.617, 22.362], [2.351, 1.548, 19.998], [5.128, 8.619, 22.371], [3.715, 10.371, 21.883], [7.716, 10.366, 23.463], [8.975, 3.358, 21.878], [5.78, 5.099, 18.074], [7.718, 6.866, 23.463], [7.719, 3.363, 23.461], [7.392, 1.764, 17.37], [4.899, 1.658, 20.272], [3.757, 8.623, 23.843], [1.703, 8.092, 16.718], [5.545, 7.069, 18.454], [8.968, 6.868, 21.878], [3.706, 0.05, 19.714], [8.827, 10.297, 19.833], [1.316, 8.618, 23.89], [10.015, 5.049, 20.223], [2.466, 6.868, 23.468], [8.917, 3.323, 19.788], [6.251, 3.366, 22.07], [10.164, 1.615, 20.226], [4.367, 9.018, 16.685], [3.535, 3.335, 19.796], [1.002, 3.365, 22.07], [6.574, 5.114, 23.891], [0.834, 1.565, 18.47], [0.542, 1.3, 16.393], [7.144, 5.404, 16.573], [2.467, 3.366, 23.464], [9.564, 3.347, 15.25], [3.735, 5.486, 17.609], [0.995, 6.868, 22.077], [2.31, 7.868, 18.678], [0.993, 10.369, 22.077], [10.2, 6.821, 19.317], [2.463, 10.369, 23.467], [9.009, 8.618, 23.833], [2.377, 5.156, 19.709], [6.097, 8.934, 17.9], [3.758, 1.618, 23.839], [3.724, 3.364, 21.882], [8.413, 7.081, 16.219], [6.243, 6.869, 22.079], [1.322, 5.115, 23.89], [10.38, 8.618, 22.363], [5.135, 5.115, 22.366], [10.271, 8.395, 16.548], [1.347, 1.952, 13.944], [10.134, 8.658, 20.212], [8.965, 10.368, 21.876], [4.941, 5.056, 20.127], [7.568, 1.626, 19.929], [6.569, 8.617, 23.893], [5.046, 3.113, 18.292], [0.806, 6.1, 17.657], [1.316, 1.621, 23.892], [7.677, 9.041, 16.678], [3.75, 6.846, 19.631], [9.872, 0.082, 18.154], [3.762, 5.117, 23.835], [9.009, 1.612, 23.836], [5.249, 0.31, 18.29], [7.449, 4.112, 18.722], [5.243, 6.026, 13.736], [2.07, 4.883, 17.827], [10.197, 9.913, 14.274], [2.06, 6.788, 15.313], [2.511, 0.124, 17.892], [1.088, 0.125, 13.304], [0.871, 5.57, 15.038], [2.163, 9.623, 15.295], [3.381, 10.406, 16.313], [9.758, 6.03, 15.308], [0.642, 2.695, 15.342], [9.893, 3.071, 18.064], [8.648, 6.875, 18.264], [3.629, 1.455, 12.357], [6.238, 1.778, 18.717], [6.833, 3.098, 15.169], [4.378, 1.886, 13.955], [9.34, 10.291, 16.128], [1.517, 4.174, 16.004], [3.731, 1.404, 15.512], [7.227, 9.338, 19.449], [5.901, 1.082, 13.795]]}, "structure_after_r2SCAN": {"cell_angstrom": [10.5, 10.5, 29.0], "elements": "Si O O Si Si Si Si O O Si Si O Si O O O O O O Si O O Si O O O O Si O Si O Si O O O O O O Si O O O Si O Si O Si Si O Si O Si Si O O Si O O O O O O O Si O Si O O O O O O O O O Hf Hf Hf O O O Hf O Hf O Hf O Hf Hf Hf O O O Hf O O Hf Hf O O Hf Hf O O O Hf O O Hf O O Hf O O O O O Hf Hf O O Hf O O Hf O O Hf Hf O O O O O O O O O O O Hf O O O O O O Ge O O O Zr Ge O Ge O Ge O O O Ge O Ge Zr O O O O", "tags": "000110000011010101110110011001011111011101001111100011011110010010101010121212222212222122112112112121211122111211212122112212222111211211211122111111111111111111111111", "positions_angstrom": [[0.76, 0.581, 5.8], [4.452, 4.374, 7.966], [8.65, 3.185, 6.689], [4.637, 4.855, 12.988], [9.866, 4.984, 10.33], [4.683, 7.5, 6.499], [5.706, 1.906, 5.892], [0.191, 9.733, 6.507], [2.17, 0.05, 5.148], [8.631, 1.666, 6.1], [6.235, 7.666, 10.546], [4.626, 7.494, 10.308], [9.533, 9.768, 7.649], [0.925, 4.915, 13.553], [4.379, 6.017, 5.887], [0.777, 4.512, 11.041], [1.183, 1.844, 6.725], [0.31, 0.765, 11.513], [8.547, 4.576, 11.17], [7.217, 2.119, 14.256], [5.341, 3.475, 5.628], [5.993, 10.297, 8.998], [7.538, 4.203, 12.381], [3.704, 10.429, 7.403], [3.813, 7.754, 7.855], [5.913, 1.417, 11.01], [10.114, 6.582, 10.055], [9.352, 4.511, 7.293], [2.787, 3.875, 5.989], [1.638, 5.334, 12.169], [4.206, 8.718, 5.509], [6.775, 6.632, 13.449], [10.274, 10.05, 9.055], [7.286, 7.7, 14.511], [7.75, 5.327, 13.522], [8.318, 0.299, 10.56], [7.197, 1.58, 5.35], [6.446, 9.172, 11.136], [3.329, 4.177, 9.123], [6.782, 6.873, 11.828], [8.646, 0.603, 7.342], [3.978, 3.372, 10.378], [1.56, 3.396, 6.937], [2.054, 3.38, 8.482], [3.345, 7.266, 9.338], [3.245, 5.16, 12.198], [0.676, 7.628, 10.708], [4.338, 1.879, 10.928], [1.96, 8.044, 9.765], [7.62, 7.162, 7.648], [9.89, 1.242, 5.107], [4.726, 0.668, 8.433], [6.711, 0.091, 10.438], [4.175, 3.75, 14.09], [8.622, 8.436, 7.645], [9.878, 10.31, 10.607], [7.051, 7.125, 9.213], [3.763, 0.998, 9.688], [5.88, 4.212, 12.098], [9.582, 4.357, 8.889], [0.354, 4.46, 6.658], [10.279, 8.853, 11.273], [4.675, 0.869, 5.173], [4.265, 4.461, 6.342], [8.172, 1.139, 15.069], [3.661, 10.243, 5.777], [2.903, 5.701, 9.471], [8.454, 5.859, 7.064], [1.348, 6.925, 12.003], [5.608, 1.663, 7.51], [7.897, 2.71, 12.892], [6.298, 7.531, 6.761], [2.103, 3.462, 18.207], [6.399, 1.99, 23.946], [4.325, 9.069, 20.192], [4.961, 1.989, 22.421], [8.038, 3.822, 16.632], [10.216, 5.484, 22.416], [6.073, 10.738, 22.134], [8.844, 5.483, 23.885], [3.547, 7.244, 21.941], [10.211, 1.988, 22.418], [2.219, 1.907, 20.069], [4.958, 8.99, 22.426], [3.545, 10.742, 21.938], [7.546, 10.737, 23.519], [8.805, 3.729, 21.933], [5.698, 5.461, 18.139], [7.549, 7.236, 23.519], [7.55, 3.734, 23.517], [7.243, 2.159, 17.423], [4.768, 2.006, 20.321], [3.588, 8.994, 23.898], [1.692, 8.293, 16.722], [5.449, 7.415, 18.536], [8.799, 7.239, 21.934], [3.571, 0.411, 19.765], [8.705, 10.641, 19.887], [1.147, 8.989, 23.946], [9.924, 5.429, 20.267], [2.296, 7.239, 23.523], [8.817, 3.71, 19.835], [6.082, 3.737, 22.125], [10.029, 1.974, 20.28], [4.087, 9.229, 16.892], [3.398, 3.685, 19.858], [0.833, 3.736, 22.126], [6.405, 5.485, 23.946], [0.706, 1.907, 18.525], [0.486, 1.597, 16.44], [7.058, 5.726, 16.617], [2.298, 3.736, 23.52], [9.5, 3.6, 15.288], [3.63, 5.886, 17.64], [0.825, 7.238, 22.133], [2.003, 8.121, 18.827], [0.823, 10.74, 22.132], [10.272, 7.189, 19.339], [2.294, 10.74, 23.522], [8.84, 8.989, 23.889], [2.24, 5.475, 19.711], [5.994, 9.265, 17.955], [3.589, 1.989, 23.895], [3.554, 3.735, 21.937], [8.35, 7.363, 16.239], [6.074, 7.24, 22.135], [1.152, 5.486, 23.946], [10.21, 8.989, 22.418], [4.965, 5.486, 22.422], [10.273, 8.692, 16.541], [1.307, 2.192, 13.968], [9.989, 9.015, 20.268], [8.796, 10.739, 21.932], [4.781, 5.435, 20.192], [7.448, 1.985, 19.968], [6.4, 8.988, 23.949], [4.936, 3.495, 18.379], [0.756, 6.379, 17.577], [1.147, 1.992, 23.947], [7.579, 9.296, 16.718], [3.6, 7.185, 19.68], [9.755, 0.418, 18.205], [3.593, 5.488, 23.891], [8.839, 1.983, 23.892], [5.134, 0.649, 18.323], [7.348, 4.495, 18.793], [5.214, 6.169, 13.729], [2.002, 5.168, 17.804], [10.126, 10.213, 14.286], [1.971, 7.056, 15.238], [2.381, 0.486, 17.968], [1.06, 0.361, 13.339], [0.787, 5.822, 15.022], [2.075, 9.887, 15.322], [3.221, 10.685, 16.403], [9.677, 6.288, 15.319], [0.584, 2.963, 15.348], [9.786, 3.411, 18.102], [8.727, 7.182, 18.257], [3.607, 1.553, 12.383], [6.11, 2.131, 18.772], [6.779, 3.37, 15.171], [4.333, 2.045, 13.977], [9.33, 10.547, 16.183], [1.472, 4.441, 15.997], [3.713, 1.609, 15.561], [7.099, 9.68, 19.491], [5.87, 1.274, 13.863]]}, "run_times": ["melt and quench of 2 cells with the learned potential PET-MAD, 64 runs (168 atoms): 2,061 to 5,232 s each on 4 vCPUs (AMD EPYC, Intel Xeon).", "r²SCAN relaxation, 128 runs (168 atoms): 105 to 713 s each on 16 vCPUs (AMD EPYC, Intel Xeon).", "HSE06 single point, 3 runs (168 atoms): 410 to 518 s each on 16 vCPUs (AMD EPYC)."]}